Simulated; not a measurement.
{"defect": "a dangling bond on O, backed by one Si", "passivant": "H", "place": "2.4 Å into the amorphous SiO₂ from interface 2, monolayer MoS₂ over amorphous SiO₂", "stack": "amorphous SiO₂ on monolayer MoS₂", "series": ["H on the dangling bonds in a stack of amorphous SiO₂ on monolayer MoS₂"], "model": "The clean cell has 183 atoms and is 12.7 × 11.0 Å in the plane. It repeats 6 Å of monolayer MoS₂ and 16 Å of amorphous SiO₂, with no vacuum. The periodic stack alternates unstrained monolayer MoS₂ with amorphous SiO₂, whose outermost O atoms are 14 Å apart, across van der Waals gaps. The oxide's faces have 2.9 hydroxyl groups per nm². The oxide was melted and quenched alone, between flat walls, on the learned potential NEP89, and then annealed on the learned potential PET-MAD, while a restraint kept the film from polarising along the normal. This one was chosen from 8 that r²SCAN+rVV10 relaxed, by their energies, gaps, built-in fields and odd coordinations. r²SCAN+rVV10 aged it by keeping whichever of 84 local disturbances lowered it, and relaxed its atoms and its period. It is one model of many possible local structures.", "method": "Plane-wave PAW DFT in our DFT code, with waves that fade out about a cutoff of 510 eV and end at 561, the one k-point (¼, ¼, ¼) and 0.01 eV of Gaussian smearing. The meta-GGA r²SCAN and the screened hybrid HSE06 each relaxed all the atoms, at a fixed lattice. In this stack r²SCAN has rVV10 and HSE06 has D3(BJ), and the others have no dispersion. In the model that corrects for periodic images, the sheet has its bulk crystal's permittivities over one layer's spacing, and a further 0.6 Å of vacuum, with smoothed edges, parts it from the insulator on each side. That width was fitted to the far atoms' potentials in 58 charged states of such stacks with glasses, and in five with h-BN. The learned potential PET-MAD, which knows no charge, relaxed 9 starts of the bare defect and 12 with the passivant, and proposed their forms. Rough neutral single points, and then the relaxed states' orbitals, suggested which charges could be stable with the Fermi level between about -1.6 and 3.7 eV on HSE06's scale below. No charge past ±4 was tried, nor past ±2 in a cell that differs from the clean one only by an O atom or an added H. r²SCAN relaxed the likeliest forms, and any that were built by rule, with the charge +1, 0 or −1 when bare and 0 with the passivant. In each charge that the passivated one held, it also relaxed any new form among the lowest two that another learned potential found from those forms and 32 or more distortions. HSE06 relaxed the lowest of them, and further starts. Each charge's lowest state was then solved again with a free spin and a search for lower electronic states. A charge counts only if it stays at the defect, and its periodic images are removed by this study's own solution of Komsa and Pasquarello's model for layered dielectrics. The single points are only of the charges that HSE06 holds. So small a cell can't show a shallow level. A layer's band edges are calculated apart, in the same functional on a k-mesh, and lined up by the potential at its inner atoms. They are the bulk material's, and lack a thin layer's confinement, though a monolayer's are those of the lone sheet. A crystal's have r²SCAN's shift from spin–orbit coupling, which nothing else has, and a glass's lie in the tails of its bands. No energy has vibrations or temperature.", "known_errors": "Against 10 measured activation energies of H₂'s reaction with dangling bonds and of the H's loss, with zero-point terms, HSE06 was 0.35 eV off on average (16% of their size). That missed our marks, but beat predicting no change between like cases. The others' mean misses were: HISS 0.36 eV (17%), r²SCAN 0.39 eV (18%). At the Si and Ge of a channel, its barriers counted from H₂ in the gas were on average 0.33 eV too low (21%), and its energies to free an H atom 0.48 eV too high (18%). Some of the measured barriers count from H₂ dissolved in the oxide, which could move that first error by 0.1 eV (6%) either way. Those are all in Si, SiGe, SiC or SiO₂, and no other material's, passivant's or step's energy was checked. r²SCAN's anharmonic X–H stretches were on average 2.6% from 12 measured ones, some of them on free surfaces. That failed our check, as it did no better between like cases than predicting no change. Against 10 measured levels of dangling bonds at Si and SiC under SiO₂, HSE06 was 0.58 eV off on average (28% of the gap). That failed our check, as it did no better between like cases than predicting no change. On Si its +1/0 levels were on average 0.31 eV too low (28%), and its 0/−1 levels 0.13 eV too high (12%). On SiC those of a C adatom over a second-layer C, which may not be the measured centre, were 2.01 eV too high (62%). Against 46 measured levels of main-group defects in bulk crystals, placed in the middle of such stacks' channels, HSE06 gave a value for 43, and was 0.13 eV off on average (7% of the gap). That missed our marks, but beat predicting no change between like cases. Against 24 measured levels of transition metals placed likewise, HSE06 was 0.18 eV off on average (13% of the gap). That passed our check. Against 9 measured levels in insulators, which are less surely assigned, HSE06 gave a value for 7, and was 0.54 eV off on average (8% of the insulator's calculated gap), mostly too low. That missed our marks, but beat predicting no change between like cases. Against 36 measured valence offsets at insulators, HSE06 was 0.73 eV off on average (36% of their size), mostly too low. That missed our marks, but beat predicting no change between like cases. HSE06's isotropic hyperfine couplings were a median of 22% from 9 measured ones. That missed our marks, but beat predicting no change between like cases. This stack's HSE06 barrier for holes from MoS₂ into amorphous SiO₂, as a mean over its interfaces, is 1.17 eV (30%) under one laboratory's measurement. A 4×4 k-mesh moved r²SCAN's formation energies of seven defects by up to 0.03 eV (about 1%) in a stack on Si that is 12 Å wide, and a Si vacancy's by 0.18 eV (about 5%) in one of 11 Å. The search for forms had one round unless the method says two, and it can miss a lower one, above all in a glass. After one round, a harder search put some charge over 0.1 eV lower in r²SCAN in 18 of 70 random defects, by 0.55 eV on average (19% of those formation energies) and up to 1.3. After two, a third round did so in 8 of 50 others, by 0.47 eV on average (23% of those formation energies) and up to 1.0. A state with fewer than two unpaired electrons had our DFT code's light search for lower electronic states, and its standard one lowered none of 180 such states. In 139 defects, VASP's r²SCAN levels on the same structures differed by 0.02 eV on average (0.8% of the first layer's HSE06 gap). In 73 cases drawn at random, a wider search from another seed found a passivated form over 0.1 eV lower in r²SCAN for 21, by up to 3.44 eV (74% of its binding energy). In 69 cases, VASP's r²SCAN binding energy on the same structures differed by 0.03 eV on average (0.5%).", "notes": ["The passivated site is the clean stack's own, which was built round this H.", "In each charge the search preferred forms in which the passivant stays as a cap on that atom. One with other bonds can be lower.", "The lone interstitial: In HSE06's charge +1 it brings the new bond O174–H184. In HSE06's charge −1 it brings the new bond Si66–H184.", "Bare: The defect may have further levels in its own layer's wider gap, since a charge whose orbital lies in the bands of monolayer MoS₂ can't be kept on it here.", "With the passivant: No other charge was run, as no form had an orbital at the defect that could take one in that range. This cell can't show a shallow level.", "With the passivant: The defect may have further levels in its own layer's wider gap, since a charge whose orbital lies in the bands of monolayer MoS₂ can't be kept on it here.", "The interstitial H that some binding energies count from isn't at the named place in every charge. In HSE06 its charge −1 lies 7.2 Å into the amorphous SiO₂."], "conventions": "Edges, levels and orbitals count from each functional's own valence edge of monolayer MoS₂, where that layer comes nearest to the bare defect, though a lone interstitial inside that layer counts from the edge at its own place. A built-in field makes that edge vary with depth, which moves any energy that changes the charge. A binding energy is what it takes to remove the passivant, and a reaction energy is negative where passivation gives energy off. An energy at an edge or at mid-gap has the Fermi level there in monolayer MoS₂, and each defect in its lowest held charge. Atoms keep their numbers in the clean stack, added ones follow those, and z runs across the layers. Each near atom is at its periodic image nearest the defect, so a bond may cross the cell's edge. An IAO charge is an atom's charge in our DFT code's intrinsic atomic orbitals.", "band_edges_eV": {"HSE06": {"monolayer MoS₂": {"valence": 0.0, "conduction": 2.12}, "amorphous SiO₂": {"valence": -2.76, "conduction": 4.71}}, "HISS": {"monolayer MoS₂": {"valence": 0.0, "conduction": 2.14}, "amorphous SiO₂": {"valence": -3.39, "conduction": 5.15}}, "TASK": {"monolayer MoS₂": {"valence": 0.0, "conduction": 1.76}, "amorphous SiO₂": {"valence": -2.38, "conduction": 6.11}}, "r²SCAN": {"monolayer MoS₂": {"valence": 0.0, "conduction": 1.73}, "amorphous SiO₂": {"valence": -2.13, "conduction": 4.11}}}, "binding_energy_eV": {"against a free H atom": {"with both in charge 0": {"HSE06": 5.48, "HISS": 5.46, "r²SCAN": 5.44}, "at the valence edge": {"HSE06": 5.48, "HISS": 5.46, "r²SCAN": 5.44}, "at mid-gap": {"HSE06": 4.99, "HISS": 5.16, "r²SCAN": 4.81}, "at the conduction edge": {"HSE06": 3.93, "HISS": 4.09, "r²SCAN": 3.94}}, "against interstitial H, as found at one place 5.1 Å into the amorphous SiO₂": {"at the valence edge, where HSE06 gives that the charge +1": {"HSE06": 3.0, "r²SCAN": 3.2}, "at mid-gap, where HSE06 gives that the charge +1": {"HSE06": 3.58, "r²SCAN": 3.43}, "at the conduction edge, where HSE06 gives that the charge −1": {"HSE06": 3.13, "r²SCAN": 3.16}}}, "reaction_energy_at_mid-gap_eV": {"exchanging atoms with H₂ molecules": {"HSE06": -2.73, "HISS": -2.9, "r²SCAN": -2.47}}, "effect on the gap of monolayer MoS₂": {"bare, it has a deep level in the gap; with the passivant, it is neutral across the gap": ["HSE06", "HISS", "r²SCAN"]}, "lowest_held_charges_as_the_Fermi_level_rises_through_that_gap": {"bare": {"HSE06": ["0", "−1"], "HISS": ["0", "−1"], "TASK": ["0", "−1"], "r²SCAN": ["0", "−1"]}, "passivated": {"HSE06": ["0"], "HISS": ["0"], "r²SCAN": ["0"]}}, "charge_transition_levels_eV": {"bare": {"0/−1": {"HSE06": 0.58, "HISS": 0.77, "TASK": 0.26, "r²SCAN": 0.23}}, "passivated": "No deep level was found."}, "agreement_of_the_functionals": {"spread_of_the_binding_energy_at_mid-gap": "0.35 eV, or 7% of HSE06's binding energy", "all_give_the_reaction_with_the_elements_one_sign": true, "all_give_one_effect_on_the_gap": true}, "bare_at_mid-gap_in_HSE06": [{"charge": "−1", "net_spin_moment_mu_B": 0, "atoms": [{"atom": "O121", "bonds_angstrom": {"Si86": 1.547}, "iao_charge": -1.03, "iao_charge_in_the_clean_stack": -0.86}], "largest_move_of_a_host_atom_angstrom": {"within 5 Å": 2.1, "beyond": 0.45}, "localised_orbitals": [{"eV": 0.01, "spin": "both", "filling": 1.0, "share_on_the_near_atoms": 0.91, "largest_shares": {"O121": 0.72}}, {"eV": 0.2, "spin": "both", "filling": 1.0, "share_on_the_near_atoms": 0.98, "largest_shares": {"O121": 0.78}}], "included_correction_for_periodic_images_eV": 0.21}], "passivated_in_HSE06": [{"charge": "0", "net_spin_moment_mu_B": 0, "atoms": [{"atom": "O121", "bonds_angstrom": {"H180": 0.956, "Si86": 1.616}, "bond_angles_degrees": [118.6], "iao_charge": -0.86, "iao_charge_in_the_clean_stack": -0.86}, {"atom": "H180", "bonds_angstrom": {"O121": 0.956}, "iao_charge": 0.43, "iao_charge_in_the_clean_stack": 0.43}], "distances_across_the_defect_angstrom": {"O121–H180": 0.96}, "largest_move_of_a_host_atom_angstrom": {"within 5 Å": 0.02, "beyond": 0.02}, "included_correction_for_periodic_images_eV": 0.0, "near_atoms_angstrom": {"H180": [0.26, -0.38, -0.12], "O121": [-0.26, 0.38, 0.12], "Si86": [-1.6, 0.71, -0.72], "O153": [-1.26, 0.89, -2.31], "O135": [-2.7, -0.5, -0.62], "O123": [-2.21, 2.05, -0.11], "O164": [-1.81, -2.53, -1.99], "Si81": [-3.07, -1.52, -1.82], "O168": [1.51, -1.1, -3.43], "Si89": [-1.89, 0.26, -3.67], "S25": [0.25, 1.01, 4.07], "Si70": [-2.4, 3.65, -0.09], "O96": [-0.99, 4.31, -0.57], "O109": [-0.87, -0.71, -4.43], "O108": [3.69, 0.38, -2.87], "Si88": [-1.01, -3.71, -2.73], "O104": [-0.07, -4.49, -1.67], "O143": [3.67, -2.99, -0.74], "H183": [3.1, -3.73, -0.92]}}], "hydrogen's_vibrations_in_r²SCAN": {"charge": "0", "stretches_with_only_that_bond's_atoms_moving_per_cm": [{"bond": "O121–H180", "length_angstrom": 0.96, "with_H": {"harmonic": 3864, "anharmonic_fundamental": 3702}, "with_D": {"harmonic": 2813, "anharmonic_fundamental": 2726}}], "harmonic_modes_of_its_H_with_all_other_atoms_held_per_cm": [215, 795, 3753], "their_zero_point_energy_eV": {"H": 0.295, "D": 0.209}}, "run_times": ["r²SCAN relaxation in our DFT code, 30 runs (183 to 184 atoms): 63 to 1,549 s each on 16 vCPUs (AMD EPYC, AMD EPYC 9755, Intel Xeon, Intel Xeon 6975P-C, Intel Xeon Platinum 8488C).", "search of the defect's forms with the learned potential PET-MAD, 4 runs (182 to 184 atoms): 95 to 310 s each on 16 vCPUs (AMD EPYC, Intel Xeon).", "r²SCAN single point with a search for lower states in our DFT code, 4 runs (183 to 184 atoms): 199 to 716 s each on 16 vCPUs (AMD EPYC, AMD EPYC 9755, Intel Xeon).", "r²SCAN rough single points on the proposed forms in our DFT code, 7 runs (182 to 184 atoms): 38 to 239 s each on 16 vCPUs (AMD EPYC, Intel Xeon).", "r²SCAN relaxation in our DFT code, 7 runs (182 to 183 atoms): 13 to 28 s each on one H100.", "r²SCAN single point with a search for lower states in our DFT code, 3 runs (182 to 183 atoms): 16 to 19 s each on one H100.", "HSE06 relaxation in our DFT code, 4 runs (183 to 184 atoms): 324 to 1,560 s each on 16 vCPUs (AMD EPYC, Intel Xeon).", "HSE06 single point with a search for lower states in our DFT code (183 atoms): 909 s on 16 vCPUs (AMD EPYC).", "HSE06 relaxation in our DFT code, 4 runs (182 to 183 atoms): 15 to 44 s each on one H100.", "HSE06 single point with a search for lower states in our DFT code, 6 runs (182 to 184 atoms): 32 to 51 s each on one H100.", "HISS single point with a search for lower states in our DFT code, 3 runs (182 to 183 atoms): 58 to 70 s each on one H100.", "HISS single point with a search for lower states in our DFT code (183 atoms): 1,029 s on 16 vCPUs (AMD EPYC).", "TASK single point with a search for lower states in our DFT code, 2 runs (182 atoms): 15 to 18 s each on one H100.", "TASK single point with a search for lower states in our DFT code (183 atoms): 193 s on 16 vCPUs (AMD EPYC).", "relaxations with a learned potential, and not DFT, 7 runs (183 to 184 atoms): 8 to 17 s each on one shared H100.", "r²SCAN displacements of hydrogen in our DFT code (183 atoms): 484 s on 16 vCPUs (AMD EPYC 9755)."]}